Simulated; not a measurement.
{"formula": "W2MoSe2S4", "space_group": "P3m1", "property": "Bader charges", "method": {"name": "r²SCAN+rVV10, with Bader's analysis of the density", "program": "our DFT code", "known_error": "In our tests on over 100 crystals, our DFT code's and VASP's mean charges of an element differed by 0.01 e in the median, and by about 0.3 e at most, in perchlorates, where our DFT code's match a calculation with all the electrons."}, "notes": ["Sites are numbered by element in the order of the structure's list, and are given only where an element's atoms differ by 0.05 e or more.", "A Bader charge is not an oxidation state: in a salt it's usually smaller, and in an alloy it also counts how the atoms share the space.", "Our own script averages the atoms' charges, and gives any maximum of the density on a bond between two like atoms of a non-metal or metalloid to those atoms.", "The values leave out spin–orbit coupling.", "The remaining notes are on the crystal's structure and ground state.", "With spin–orbit coupling a gap in r²SCAN+rVV10 is usually too narrow, so it needn't be nearer the real one than the gap without."], "caution": "The crystal's structure or ground state is in some doubt; see the notes after the results.", "structure": {"cell": {"a": 3.212, "c": 19.63}, "sites": [["W", "1a", 0, 0, 0], ["W", "1b", "1/3", "2/3", 0.3276], ["Mo", "1a", 0, 0, 0.6541], ["Se", "1a", 0, 0, 0.2411], ["Se", "1a", 0, 0, 0.4141], ["S", "1b", "1/3", "2/3", 0.0789], ["S", "1b", "1/3", "2/3", 0.5755], ["S", "1b", "1/3", "2/3", 0.7327], ["S", "1b", "1/3", "2/3", 0.9211]], "relaxed_in": "r²SCAN+rVV10", "starting_structure": "a calculated one from the Alexandria database"}, "values": {"mean_charges_e": {"W": 1.3, "Mo": 1.33, "Se": -0.56, "S": -0.7}, "charges_of_unlike_sites_e": {"W1": 1.47, "W2": 1.14, "S1": -0.74, "S2": -0.67, "S3": -0.66, "S4": -0.74}, "mean_basin_volumes_Å3": {"W": 13.3, "Mo": 12.6, "Se": 22.9, "S": 22.6}}, "ground_state": {"method": "r²SCAN+rVV10", "program": "our DFT code", "energy_above_hull_meV_per_atom": 41, "magnetic_order": "none"}, "notes_on_the_results": {"notes": ["The remaining notes are on the crystal's structure and ground state.", "Another structure of this formula, one from the Materials Project in space group P-6m2, lies 6 meV per atom below the crystal.", "At its size, the gap in r²SCAN+rVV10 is typically 20 to 40% too narrow, by our tests, and can be under half the real one."]}, "run_times": {"this_property": ["Our DFT code, r²SCAN+rVV10 single point with Bader charges (9 atoms, 288 k-points): 38 s on 4 vCPUs (Intel Xeon)."]}}